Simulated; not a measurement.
{"material": "amorphous SiO₂/largely crystalline HfO₂ with an oxide layer of 50% Sc and 50% Sr", "family": "dipole layers between amorphous silica and largely crystalline hafnia", "design": {"dopant": "Sr", "codopant": "Sc", "share": 50}, "added_cations_1e14_per_cm2": {"Sc": 3.63, "Sr": 3.63}, "method": "Learned potentials made this structure. NEP89 quenched the two films, and PET-MAD relaxed them, and then, with every mass set to 25 u, melted the middle of the stack at 5000 K, held it at 3200 K for 4.5 ps, cooled it to 1400 K in 9 ps and then to 100 K, and relaxed it. r²SCAN at 500 eV (PAW, Γ point, dipole correction) then relaxed it for up to 12 steps, towards 0.12 eV/Å. Atoms tagged 0 stayed where the potentials put them, and those tagged 2 moved as one body. The undoped stacks' and crystalline oxides' values were calculated beforehand in the DFT code, with the same PAW files. A threshold shift is the vacuum step of a blank, which is the same stack with a layer of HfO₂, less this stack's.", "check_against_measurements": "This method missed its check: for six elements, differences between mean shifts were 0.32 V off, where 0.25 was allowed and predicting no change gives 0.44. That supports a large change's direction, and not its size. The other quantities are unchecked. Measured with Sc alone, in other stacks: −0.05 V for a whole film of its oxide, with fixed charge taken out (Adachi et al., ECS Transactions 11(4), 157, 2007). Measured with Sr alone, in other stacks: the most negative of five caps of unknown dose (Kirsch et al., Applied Physics Letters, 2008), whose shifts were 0.25 to 0.6 V in size (Sivasubramani et al., VLSI Symposium 2007).", "limits": "There is no silicon channel, gate metal or fixed charge, and the layer was put at the interface by hand. The potentials have no explicit long-range electrostatics. PET-MAD's energies favour large dipoles more than r²SCAN's do, so it probably exaggerates differences between layers. The slab's free faces can set its gap. The melt's height is fixed by an assumed volume for each oxide, which the added thickness mostly repeats.", "note": "This is one small glass. Its step scatters from glass to glass by 0.6 to 1.2 V, depending on the layer, so only the mean of many is a prediction. A state's shares are as the DFT code divides it among the atoms, and another division would give other shares.", "zero_of_the_shifts": "The blank only adds HfO₂ to HfO₂, which should shift nothing, yet its vacuum step lies 0.26 ± 0.05 V from that of the stack with no layer, for an unknown cause. So the zero of these shifts is unsure by about that much, and those from the blank were mostly more negative than the measured ones.", "threshold_shift_of_all_cells_V": {"mean": -0.715, "standard_error": 0.079, "cells": 128, "mean_from_the_stack_with_no_layer": -0.45}, "r2SCAN": {"vacuum_step_hafnia_less_silica_eV": -1.101, "slab_gap_eV": 4.034, "highest_filled_state_shares": {"O": 0.95, "Si": 0.03, "Hf": 0.01, "Sr": 0.01, "Sc": 0.0}, "lowest_empty_state_shares": {"O": 0.4, "Si": 0.0, "Hf": 0.53, "Sr": 0.01, "Sc": 0.06}, "threshold_shift_V": -0.449, "largest_force_left_eV_per_angstrom": 0.106, "dopants": {"Sc": {"effective_coordination_number": 4.55, "oxygen_bond_angstrom": 2.071, "share_of_its_oxygens_on_Si": 0.29, "share_of_its_oxygens_on_Hf": 0.57}, "Sr": {"effective_coordination_number": 5.47, "oxygen_bond_angstrom": 2.513, "share_of_its_oxygens_on_Si": 0.58, "share_of_its_oxygens_on_Hf": 0.42}}, "Si_O_Si_bridges": 42, "oxygens_on_one_Si": 12, "O_O_bonds": 0}, "structure_from_the_learned_potentials": {"cell_angstrom": [10.5, 10.5, 29.0], "elements": "O O Si O O O O O O O Si O O O Si Si O O Si Si O O Si Si O O Si O Si Si O Si Si Si Si Si O Si Si O Si O Si O O O O O Si O O O O O O Si O O O O O O O Si O O Si O O O O O Hf O O Hf O O O O O Hf Hf Hf O Hf O O O O Hf O O O Hf O O Hf Hf O O O O O O O Hf O O O Hf Hf Hf O O O O O O O O Hf O O O Hf Hf Hf O Hf O Hf O O Hf O O O O Hf Hf Hf O O Sr O O Sc O O O Sc Sr O O O Sr Sr Sc O Sc O", "tags": "010111010010110100001001011111000111000000000101000011110111110111111000211212212211112222212211112211211212211121122121221121121222211211221221111111111111111111", "positions_angstrom": [[8.918, 8.432, 8.426], [2.602, 9.378, 12.404], [9.775, 1.052, 7.193], [7.943, 10.236, 10.146], [9.532, 8.211, 10.953], [8.664, 0.404, 15.992], [4.837, 8.443, 8.024], [9.582, 6.606, 13.085], [6.283, 1.078, 8.64], [0.777, 1.049, 6.605], [5.362, 1.025, 12.812], [5.702, 6.305, 5.596], [0.688, 0.101, 10.934], [5.009, 6.464, 10.015], [7.134, 6.383, 6.468], [1.151, 10.17, 12.431], [3.78, 4.45, 5.341], [2.109, 9.531, 5.48], [1.842, 8.138, 6.322], [5.511, 2.351, 7.994], [8.108, 8.85, 13.142], [2.535, 3.349, 7.295], [4.111, 5.93, 5.992], [8.797, 3.394, 10.484], [6.579, 3.515, 7.772], [0.198, 9.059, 13.087], [0.445, 1.376, 9.992], [2.953, 4.518, 12.36], [9.426, 8.177, 12.591], [8.381, 8.685, 9.934], [4.159, 5.885, 7.616], [8.142, 3.76, 7.494], [2.794, 3.078, 8.864], [10.02, 5.134, 12.55], [2.253, 5.327, 11.122], [9.776, 9.737, 16.386], [8.94, 2.442, 6.893], [2.239, 0.499, 6.178], [9.228, 8.556, 6.836], [8.087, 7.658, 6.066], [5.133, 6.892, 8.459], [8.111, 5.044, 6.469], [3.501, 2.99, 6.03], [4.367, 2.756, 9.063], [4.866, 2.257, 6.52], [10.214, 2.607, 10.75], [2.849, 6.98, 5.673], [6.266, 6.279, 12.475], [3.508, 9.333, 8.354], [3.264, 0.193, 7.46], [6.653, 6.576, 8.01], [2.259, 8.384, 7.891], [7.062, 7.853, 10.355], [2.63, 6.953, 11.089], [0.657, 5.303, 11.405], [3.313, 8.432, 11.286], [0.204, 7.961, 6.378], [2.496, 4.454, 9.745], [7.567, 2.336, 10.578], [4.837, 8.276, 11.841], [5.673, 0.64, 11.248], [1.337, 1.004, 13.294], [8.663, 4.085, 9.005], [6.865, 0.921, 10.174], [3.364, 9.387, 9.956], [8.755, 4.443, 11.728], [5.894, 7.168, 11.216], [1.875, 1.89, 9.445], [9.924, 10.189, 18.046], [9.102, 10.183, 6.583], [2.8, 1.732, 5.248], [9.939, 0.973, 8.812], [10.332, 8.086, 23.326], [8.044, 3.027, 15.35], [8.567, 0.007, 20.125], [6.831, 2.838, 23.328], [1.571, 2.762, 19.728], [1.584, 4.132, 23.7], [3.332, 1.363, 21.938], [5.045, 0.047, 20.058], [10.33, 9.338, 21.742], [3.332, 2.837, 23.326], [5.105, 1.319, 18.246], [10.381, 8.942, 19.681], [7.006, 2.745, 18.008], [8.434, 6.967, 17.753], [8.582, 1.693, 23.752], [3.332, 6.614, 21.94], [6.833, 6.613, 21.94], [8.58, 9.382, 23.7], [8.582, 5.501, 22.227], [6.694, 5.384, 18.124], [10.333, 6.616, 21.936], [1.581, 1.691, 23.75], [3.302, 9.243, 19.56], [3.366, 7.707, 18.005], [10.412, 7.314, 18.2], [8.529, 1.297, 18.476], [3.332, 8.087, 23.327], [5.081, 1.691, 23.752], [5.529, 1.533, 16.189], [1.231, 5.045, 16.843], [10.331, 1.364, 21.94], [5.124, 2.738, 19.779], [5.065, 8.029, 19.976], [5.082, 6.941, 23.752], [5.061, 6.637, 18.582], [6.831, 9.337, 21.744], [10.331, 4.088, 21.746], [8.469, 8.014, 19.595], [6.791, 9.198, 19.614], [7.1, 1.294, 15.073], [6.833, 8.086, 23.327], [3.517, 5.21, 18.177], [1.537, 10.398, 20.0], [5.078, 4.132, 23.701], [8.578, 4.133, 23.702], [9.978, 2.805, 17.774], [6.832, 1.364, 21.94], [8.69, 5.17, 19.936], [8.584, 6.941, 23.752], [5.082, 0.251, 22.227], [1.471, 5.256, 19.955], [3.519, 2.683, 17.805], [3.331, 4.087, 21.742], [3.344, 3.75, 19.639], [6.916, 3.99, 19.672], [1.58, 0.252, 22.225], [5.137, 5.27, 20.144], [5.081, 5.502, 22.228], [5.081, 9.381, 23.7], [8.58, 0.252, 22.227], [6.831, 4.086, 21.744], [0.78, 9.973, 15.919], [1.734, 6.473, 18.348], [1.58, 9.382, 23.698], [8.621, 2.627, 19.996], [8.897, 8.346, 16.324], [3.332, 9.336, 21.743], [10.332, 2.837, 23.328], [10.316, 3.774, 19.662], [1.581, 5.502, 22.228], [1.58, 6.941, 23.752], [3.604, 10.465, 17.908], [3.128, 0.299, 15.041], [8.684, 5.368, 16.47], [6.574, 2.05, 13.263], [6.865, 4.154, 16.467], [6.854, 0.156, 18.197], [3.97, 1.832, 13.049], [6.544, 7.895, 17.837], [3.261, 4.088, 16.399], [1.487, 1.212, 17.826], [5.566, 10.361, 13.971], [5.087, 4.615, 15.593], [2.243, 2.802, 15.256], [6.456, 8.038, 14.305], [5.336, 4.168, 13.053], [10.105, 4.098, 15.931], [1.663, 7.94, 19.854], [1.971, 2.9, 13.347], [0.1, 4.204, 13.788]]}, "structure_after_r2SCAN": {"cell_angstrom": [10.5, 10.5, 29.0], "elements": "O O Si O O O O O O O Si O O O Si Si O O Si Si O O Si Si O O Si O Si Si O Si Si Si Si Si O Si Si O Si O Si O O O O O Si O O O O O O Si O O O O O O O Si O O Si O O O O O Hf O O Hf O O O O O Hf Hf Hf O Hf O O O O Hf O O O Hf O O Hf Hf O O O O O O O Hf O O O Hf Hf Hf O O O O O O O O Hf O O O Hf Hf Hf O Hf O Hf O O Hf O O O O Hf Hf Hf O O Sr O O Sc O O O Sc Sr O O O Sr Sr Sc O Sc O", "tags": "010111010010110100001001011111000111000000000101000011110111110111111000211212212211112222212211112211211212211121122121221121121222211211221221111111111111111111", "positions_angstrom": [[8.918, 8.432, 8.426], [2.514, 9.375, 12.396], [9.775, 1.052, 7.193], [8.011, 10.291, 10.138], [9.48, 8.178, 10.931], [8.824, 0.858, 15.642], [4.837, 8.443, 8.024], [9.589, 6.65, 13.051], [6.283, 1.078, 8.64], [0.777, 1.049, 6.605], [5.326, 1.142, 12.69], [5.702, 6.305, 5.596], [0.648, 0.079, 10.897], [5.008, 6.476, 10.019], [7.134, 6.383, 6.468], [1.083, 10.21, 12.418], [3.78, 4.45, 5.341], [2.109, 9.531, 5.48], [1.842, 8.138, 6.322], [5.511, 2.351, 7.994], [7.989, 8.839, 13.042], [2.535, 3.349, 7.295], [4.111, 5.93, 5.992], [8.791, 3.397, 10.471], [6.579, 3.515, 7.772], [0.072, 9.156, 13.08], [0.436, 1.382, 9.993], [2.871, 4.642, 12.266], [9.348, 8.212, 12.566], [8.364, 8.724, 9.915], [4.159, 5.885, 7.616], [8.142, 3.76, 7.494], [2.794, 3.078, 8.864], [9.996, 5.225, 12.397], [2.193, 5.413, 11.003], [9.848, 10.139, 16.099], [8.94, 2.442, 6.893], [2.239, 0.499, 6.178], [9.228, 8.556, 6.836], [8.087, 7.658, 6.066], [5.133, 6.892, 8.459], [8.111, 5.044, 6.469], [3.501, 2.99, 6.03], [4.367, 2.756, 9.063], [4.866, 2.257, 6.52], [10.208, 2.615, 10.762], [2.849, 6.98, 5.673], [6.33, 6.388, 12.421], [3.508, 9.333, 8.354], [3.264, 0.193, 7.46], [6.653, 6.576, 8.01], [2.259, 8.384, 7.891], [6.961, 8.003, 10.267], [2.578, 7.026, 10.963], [0.586, 5.412, 11.214], [3.256, 8.483, 11.258], [0.204, 7.961, 6.378], [2.484, 4.485, 9.678], [7.564, 2.348, 10.545], [4.763, 8.293, 11.85], [5.674, 0.612, 11.185], [1.305, 1.085, 13.196], [8.663, 4.085, 9.005], [6.885, 0.926, 10.154], [3.356, 9.449, 9.946], [8.713, 4.5, 11.658], [5.878, 7.261, 11.188], [1.873, 1.907, 9.468], [9.972, 10.689, 17.725], [9.102, 10.183, 6.583], [2.8, 1.732, 5.248], [9.939, 0.973, 8.812], [10.362, 8.673, 22.906], [8.036, 3.432, 15.005], [8.534, 0.593, 19.726], [6.861, 3.425, 22.908], [1.581, 3.322, 19.339], [1.614, 4.718, 23.28], [3.362, 1.95, 21.519], [5.099, 0.618, 19.642], [10.36, 9.925, 21.322], [3.362, 3.424, 22.906], [5.141, 1.885, 17.879], [10.447, 9.426, 19.304], [7.046, 3.242, 17.651], [8.458, 7.366, 17.494], [8.612, 2.28, 23.333], [3.362, 7.201, 21.521], [6.863, 7.2, 21.52], [8.61, 9.968, 23.28], [8.612, 6.088, 21.808], [6.646, 5.855, 17.706], [10.363, 7.202, 21.517], [1.611, 2.278, 23.331], [3.343, 9.794, 19.14], [3.411, 8.253, 17.536], [10.433, 7.741, 17.911], [8.57, 1.816, 18.098], [3.362, 8.674, 22.908], [5.111, 2.278, 23.332], [5.549, 2.158, 15.844], [1.247, 5.494, 16.477], [10.361, 1.951, 21.52], [5.17, 3.312, 19.406], [5.086, 8.593, 19.553], [5.112, 7.528, 23.332], [5.072, 7.174, 18.177], [6.861, 9.924, 21.324], [10.361, 4.675, 21.326], [8.497, 8.579, 19.244], [6.824, 9.742, 19.186], [7.141, 1.672, 14.847], [6.863, 8.673, 22.907], [3.542, 5.739, 17.748], [1.582, 10.934, 19.595], [5.108, 4.719, 23.281], [8.608, 4.72, 23.282], [10.013, 3.29, 17.389], [6.862, 1.951, 21.52], [8.72, 5.778, 19.417], [8.614, 7.528, 23.333], [5.112, 0.838, 21.807], [1.537, 5.813, 19.547], [3.543, 3.21, 17.486], [3.361, 4.674, 21.322], [3.364, 4.32, 19.245], [6.933, 4.516, 19.265], [1.61, 0.838, 21.805], [5.142, 5.842, 19.741], [5.111, 6.088, 21.808], [5.111, 9.968, 23.281], [8.61, 0.839, 21.807], [6.861, 4.673, 21.324], [0.892, 10.252, 15.709], [1.785, 7.001, 17.912], [1.61, 9.969, 23.278], [8.67, 3.213, 19.604], [8.955, 8.776, 16.086], [3.362, 9.923, 21.323], [10.362, 3.424, 22.908], [10.351, 4.336, 19.251], [1.611, 6.088, 21.808], [1.61, 7.528, 23.332], [3.656, 11.001, 17.498], [3.169, 0.46, 14.905], [8.667, 5.79, 16.15], [6.532, 2.216, 13.028], [6.832, 4.595, 16.067], [6.896, 0.67, 17.723], [3.928, 1.944, 12.842], [6.588, 8.372, 17.445], [3.227, 4.544, 16.017], [1.52, 1.759, 17.433], [5.54, 10.561, 13.91], [5.046, 5.096, 15.221], [2.268, 3.045, 15.071], [6.283, 8.192, 14.259], [5.27, 4.314, 12.798], [10.077, 4.509, 15.632], [1.75, 8.47, 19.42], [1.928, 2.989, 13.185], [0.131, 4.289, 13.584]]}, "run_times": ["melt and quench of 2 cells with the learned potential PET-MAD, 64 runs (162 atoms): 1,805 to 4,701 s each on 4 vCPUs (AMD EPYC, Intel Xeon).", "r²SCAN relaxation, 128 runs (162 atoms): 118 to 1,779 s each on 16 vCPUs (AMD EPYC, Intel Xeon).", "HSE06 single point, 4 runs (162 atoms): 430 to 992 s each on 16 vCPUs (AMD EPYC, Intel Xeon)."]}